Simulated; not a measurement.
{"formula": "TlPb2YCl8", "space_group": "P2/m", "property": "spin–orbit splittings at the band edges", "method": {"name": "r²SCAN with spin–orbit coupling", "program": "dft", "known_error": "In our tests on 11 semiconductors with no atom heavier than tellurium, r²SCAN's split-off energies were typically 5% under the measured ones (in Carrier and Wei, arXiv:cond-mat/0403409), while its gaps are usually too narrow, and its spin splittings have had only one test against measurement (Sakano et al., arXiv:1205.3005)."}, "notes": ["The bands, and so the gap, were made self-consistent with spin–orbit coupling, with no atom moved.", "The crystal has an inversion, which with time reversal keeps every level twofold, so no band's spins are split.", "The ground state's gap with the coupling is from another run, whose band edges were sought in another way.", "Coordinates of k are in the reciprocal axes of the conventional cell.", "The remaining notes are on the crystal's structure and ground state.", "The gap of a halide in r²SCAN+rVV10 is typically 25 to 35% too narrow, by our tests.", "With spin–orbit coupling a gap in r²SCAN+rVV10 is usually too narrow, so it needn't be nearer the real one than the gap without."], "values": {"r²SCAN_gap_without_the_coupling_eV": 3.51, "r²SCAN_gap_with_the_coupling_eV": 2.94, "valence_top_at": "near k = (0.13, 0.5, −0.13)", "conduction_bottom_at": "zone-boundary point k = (0.5, 0, 0)", "valence_spin_splitting_meV": 0, "valence_spin_splitting_coefficient_α_eV_Å": 0, "conduction_spin_splitting_meV": 0, "conduction_spin_splitting_coefficient_α_eV_Å": 0}, "structure": {"cell": {"a": 6.447, "b": 8.816, "c": 6.638, "beta": 90.46}, "sites": [["Tl", "1a", 0, 0, 0], ["Pb", "2l", 0.5, 0.2496, 0.5], ["Y", "1b", 0, 0.5, 0], ["Cl", "2m", 0.2577, 0, 0.6131], ["Cl", "2n", 0.2281, 0.5, 0.6667], ["Cl", "4o", 0.247, 0.2864, 0.1418]], "relaxed_in": "r²SCAN+rVV10", "starting_structure": "a calculated one from the Alexandria database"}, "ground_state": {"method": "r²SCAN+rVV10", "program": "dft", "energy_above_hull_meV_per_atom": 78, "magnetic_order": "none"}, "notes_on_the_results": {"notes": ["Without the coupling, neither edge is a threefold level that lies clear of the other bands, so no split-off energy is given."]}, "run_times": {"this_property": ["r²SCAN single point, 2 runs (12 atoms): 10 s (24 k-points) and 17 s (96 k-points) on 4 vCPUs (Intel Xeon).", "r²SCAN single point with band energies (12 atoms, 24 k-points, bands at 89 k-points): 11 s on 16 vCPUs (Intel Xeon).", "r²SCAN single point with band energies, 2 runs (12 atoms, 24 k-points): 15 s (bands at 10 k-points) and 29 s (bands at 41 k-points) on 4 vCPUs (Intel Xeon).", "r²SCAN+SOC single point with band energies (12 atoms, 24 k-points, with a search for the band edges over many further k-points): 15 s on 16 vCPUs (Intel Xeon).", "Together these used 12 vCPU-minutes."]}}